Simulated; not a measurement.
{"formula": "Cu3GaGe", "space_group": "Pmmn", "property": "electric field gradients and quadrupole couplings", "method": {"name": "r²SCAN", "program": "dft", "known_error": "In our tests on 74 crystals, 83 quadrupole couplings of various elements lay typically 10% from the measured ones, and within 25% four times in five, though small ones can be far off."}, "notes": ["The gradients are for atoms at rest. Vzz is the tensor's principal value of largest size. A coupling is the size of eQVzz/h, for the isotope's tabulated quadrupole moment Q (Stone, IAEA, INDC(NDS)-0833, 2021). A site's number counts its element's sites in the structure's order."], "caution": "Some of these results are doubtful; see the notes after them.", "structure": {"origin_choice": 2, "cell": {"a": 4.019, "b": 5.019, "c": 6.821}, "sites": [["Cu", "2a", 0.25, 0.25, 0.0842], ["Cu", "4e", 0.25, 0.5037, 0.7449], ["Ga", "2b", 0.25, 0.75, 0.1214], ["Ge", "2a", 0.25, 0.25, 0.4345]], "relaxed_in": "r²SCAN", "starting_structure": "a calculated one from the Alexandria database"}, "values": {"sites": {"Cu1": {"Vzz_1e21_V_per_m2": 1.31, "asymmetry": 0.57, "Vzz_axis": "along b (towards a neighbouring Ga)", "isotope": "63Cu", "quadrupole_coupling_size_MHz": 6.98, "highest_NQR_line_MHz": 3.67}, "Cu2": {"Vzz_1e21_V_per_m2": -1.99, "asymmetry": 0.13, "Vzz_axis": "along b (towards a neighbouring Cu)", "isotope": "63Cu", "quadrupole_coupling_size_MHz": 10.6, "highest_NQR_line_MHz": 5.32}, "Ga": {"Vzz_1e21_V_per_m2": -6.97, "asymmetry": 1.0, "isotope": "69Ga", "quadrupole_coupling_size_MHz": 28.8, "highest_NQR_line_MHz": 16.6}, "Ge": {"Vzz_1e21_V_per_m2": -9.34, "asymmetry": 0.27, "isotope": "73Ge", "quadrupole_coupling_size_MHz": 44.3, "highest_NQR_line_MHz": 7.33}}}, "ground_state": {"method": "r²SCAN", "program": "dft", "energy_above_hull_meV_per_atom": 89, "magnetic_order": "none"}, "notes_on_the_results": {"notes": ["By Löwdin's projections, Cu1's d orbitals hold 9.71 electrons, and dxy + dx²−y² − (dxz + dyz)/2 − dz² is −0.01, with z along the axis of Vzz; Cu2's d orbitals hold 9.71 electrons, and dxy + dx²−y² − (dxz + dyz)/2 − dz² is −0.01, with z along the axis of Vzz. These counts move charge from anions to cations, so they compare only between sites with like neighbours, and to about 0.03 electron. A positive imbalance makes Vzz more positive, but uneven p orbitals, which aren't counted, often outweigh it.", "At Ga and Ge, a coarser mesh of k-points may change the gradient by up to a quarter, or by 0.04 × 10²¹ V/m² where it is small.", "Where the asymmetry is near 1, Vzz's sign and axis say little."]}, "run_times": {"this_property": ["r²SCAN single point with electric field gradients, 2 runs (10 atoms): 38 s (1,344 k-points) and 55 s (2,880 k-points) on 16 vCPUs (Intel Xeon).", "r²SCAN single point (10 atoms, 630 k-points): 78 s on 4 vCPUs (Intel Xeon).", "Together these used 30 vCPU-minutes."]}}